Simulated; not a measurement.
{"formula": "GdBi2O4Cl", "space_group": "P4/mmm", "property": "refractive index and optical absorption", "method": {"name": "r²SCAN by independent particles, moved to HSE06's gap, without excitons, local fields, phonons or spin–orbit coupling", "program": "dft", "known_error": "We have no test on magnets, and in our tests on 54 other crystals with direct gaps over 1.2 eV, it missed the refractive index measured below the gap by 3% on average."}, "notes": ["In a magnet one shift for all transitions is crude, and those within an ion's own shell, which colour many such crystals, are missing. If p, d or f levels of Bi form a band edge, spin–orbit coupling mixes them, which can brighten a weak or forbidden transition, though not one that parity forbids, and can shrink the spread between polarisations. r²SCAN misplaces the f levels of Gd, so the transitions from or to them are unreliable.", "Spin–orbit coupling, which is left out, narrows the band gap by an estimated 0.15 eV, and may move the onsets by as much.", "The onsets share the error of HSE06's gap. In our tests on 150 semiconductors to which it gave 1 to 4 eV, HSE06 missed the measured gap by 0.3 eV on average, and was up to about 1 eV too narrow in ionic ones.", "The remaining notes are on the crystal's structure and ground state.", "The gap in r²SCAN is typically 20 to 30% too narrow, by our tests.", "With spin–orbit coupling a gap in r²SCAN is usually too narrow, so it needn't be nearer the real one than the gap without.", "r²SCAN can choose the wrong magnetic order, or give one to a crystal that really has none."], "structure": {"cell": {"a": 3.885, "c": 9.02}, "sites": [["Gd", "1a", 0, 0, 0], ["Bi", "2h", 0.5, 0.5, 0.2787], ["O", "4i", 0, 0.5, 0.157], ["Cl", "1b", 0, 0, 0.5]], "relaxed_in": "r²SCAN", "starting_structure": "a measured one from the Crystallography Open Database"}, "values": {"refractive_index_at_long_wavelengths": 2.2, "electronic_permittivity": 4.84, "refractive_index_at_589_nm": 2.27, "refractive_index_at_589_nm_by_polarisation": {"across c": 2.3, "along c": 2.21}, "birefringence_at_long_wavelengths": 0.089, "birefringence_at_589_nm": 0.088, "abbe_number": null, "onset_of_direct_absorption_at_1_per_μm_eV": 3.18, "onset_above_band_gap_eV": 0.83, "onset_of_direct_absorption_at_10_per_μm_eV": 4.77, "direct_absorption_at_589_nm_per_μm": 0, "efficiency_of_an_ideal_solar_cell_0.5_μm_thick_by_direct_absorption_percent": 2.2}, "ground_state": {"method": "r²SCAN", "program": "dft", "energy_above_hull_meV_per_atom": 0, "magnetic_order": "antiferromagnetic"}, "notes_on_the_results": {"notes": ["Every transition is moved up by 0.96 eV, which makes the least direct gap 2.75 eV, as in HSE06. The band gap in HSE06 is 2.35 eV, and without phonons nothing is absorbed between the two.", "The transition across r²SCAN's least direct gap is forbidden or nearly so: its Kane energy 2|p|²/m is under 0.01 eV. The first transition at that point whose mean Kane energy is 1 eV or more lies 0.62 eV higher.", "Direct absorption that is under 1 per μm, but can still matter in a thick piece, begins at the least direct gap of 2.75 eV.", "Some polarisation reaches 1 per μm at 3.06 eV, and at 3.44 eV all of them do, a spread of 0.38 eV. By axis, it is first reached at 3.44 eV across c and 3.06 eV along c.", "Up to 10 eV, the mean ε₂, smoothed, has a peak of 9.6 at 7.3 eV.", "The mean index rises by 0.0581 from 656 to 486 nm, for an Abbe number of 21.9, which doesn't count, since the crystal absorbs at or near those wavelengths.", "Sunlight (AM1.5G) offers 8.2 mA/cm² above the band gap of 2.35 eV, of which a film 500 nm thick on a mirror, with no reflection at its front, absorbs 1.2 by direct transitions. With only the radiative loss of a perfect absorber with that gap, a film's efficiency would be 2.2%. With so indirect a gap a real film also absorbs with a phonon's help, as silicon does, and could be far more efficient."]}, "run_times": {"this_property": ["HSE06 single point with band energies (16 atoms, 32 k-points, bands at 3 k-points, spin-polarised): 39 s on 16 vCPUs (AMD EPYC).", "r²SCAN single point with independent-particle optics, 2 runs (16 atoms, 147 k-points, spin-polarised): 75 s (1 k-point for the optics, 49 empty bands) and 8.1 min (80 empty bands) on 4 vCPUs (AMD EPYC).", "Together these used 48 vCPU-minutes."]}}